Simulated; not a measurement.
{"formula": "Bi3CmS6", "space_group": "P2_1/m", "property": "magnetic ordering temperature, exchange couplings and magnons", "method": {"name": "r²SCAN+rVV10 fit to collinear orders' energies, with a classical Monte Carlo", "program": "The DFT code and UppASD 6.0.2", "known_error": "Our tests had too few crystals with such spins to give its error."}, "notes": ["These values belong to the calculated collinear order, which may well not be the real one, and another order would have others.", "The couplings are from the energies of collinear orders, with the relaxed crystal held. 12 runs were made, in cells of up to 40 atoms. The k-meshes have 10 to 20 points.", "The Curie–Weiss temperature is much rougher than an ordering temperature, and can have the wrong sign where couplings compete.", "With the same couplings, quantum spins S would have mean-field and Curie–Weiss temperatures (S + 1)/S times as large as these classical ones.", "The remaining notes are on the crystal's structure and ground state.", "Nearly all the compounds of Cm from which the hull is built are copies of like elements' compounds, so a missing competing phase is likelier than usual.", "Without spin–orbit coupling, the gap in r²SCAN+rVV10 of a compound of Pb, Bi or Po can be far wider than the real one, as it is in PbTe and Bi₂Te₃.", "With spin–orbit coupling a gap in r²SCAN+rVV10 is usually too narrow, so it needn't be nearer the real one than the gap without.", "r²SCAN+rVV10 can choose the wrong magnetic order, or give one to a crystal that really has none."], "caution": "Some of these results are doubtful; see the notes after them.", "structure": {"cell": {"a": 11.445, "b": 3.971, "c": 11.586, "beta": 105.66}, "sites": [["Bi", "2e", 0.0719, 0.25, 0.1659], ["Bi", "2e", 0.3454, 0.25, 0.9096], ["Bi", "2e", 0.8084, 0.25, 0.5152], ["Cm", "2e", 0.4614, 0.25, 0.313], ["S", "2e", 0.0308, 0.25, 0.3827], ["S", "2e", 0.0874, 0.25, 0.9099], ["S", "2e", 0.3927, 0.25, 0.5391], ["S", "2e", 0.5694, 0.25, 0.8842], ["S", "2e", 0.6938, 0.25, 0.2469], ["S", "2e", 0.7356, 0.25, 0.7135]], "relaxed_in": "r²SCAN+rVV10", "starting_structure": "a guess, made by putting other elements into another crystal's structure, with its cell estimated from like compounds, by learned potentials and a fit to DFT's volumes"}, "values": {"neel_temperature_K": null}, "ground_state": {"method": "r²SCAN+rVV10", "program": "dft", "energy_above_hull_meV_per_atom": 10, "magnetic_order": "antiferromagnetic"}, "notes_on_the_results": {"notes": ["Because of the f moments of Cm, none of the figures below is given as a value.", "They are fitted to E = −Σ J e·e over pairs of unit vectors, so a positive J favours parallel spins. There are 4 couplings, out to 11.3 Å, which take in those of longer bonds. Of the couplings, 1 is too small to tell from none, and taken as none. The fit has no separate term for 2 bonds within that reach, the shortest at 7.28 Å, so their couplings are either missing or taken in by others. The model lacks a coupling between spins two steps apart along a row of neighbours, at 7.9 Å, which no order in a merely doubled cell can show. The fit misses the energies by 0.01 meV per spin, where those energies span 1.5 meV per spin. The spins are Cm 7.0 μB, by the orders' net moments. Spin–orbit coupling is left out, and the functional describes the f moments of Cm badly, so what follows may be far from the truth.", "The chief couplings in meV, each with the first atom's number of such neighbours and how their spins lie: Cm–Cm −0.51 (2 at 3.97 Å, opposed), −0.44 (2 at 4.63 Å, half opposed), −0.01 (2 at 7.80 Å, half opposed).", "All of one atom's couplings add up to: Cm +1.03 meV. In such a sum each counts as positive where it favours this order. In the model, parallel spins lie 1.5 meV per spin above this order, with the structure held.", "Cooled in UppASD, the model ends in a spiral or canted state, 0.05 meV per spin below this order. That gain is 8.9% of the cooled state's energy. In that state the Cm–Cm pairs at 4.63 Å that are parallel in this order have a mean cosine of −0.22, and the Cm–Cm pairs at 4.63 Å that are opposed in this order have a mean cosine of −0.22.", "In a classical Monte Carlo (UppASD) the cooled state orders at 0.40 K, against 4.3 K in mean field. That state isn't the collinear order that was calculated. Its couplings of over a twentieth of the strongest join the spins only into chains. The Monte Carlo's figure then rests on what little holds the order together, and on the shape of the sample that was simulated, so it isn't given as a value. Whether and where the real crystal orders would also depend on quantum fluctuations and on the anisotropy, which is left out. The Curie–Weiss temperature is −7.5 K for these classical spins.", "The remaining notes are on the crystal's structure and ground state.", "The ground state's band edges weren't searched for again with spin–orbit coupling, so its gap with that may be too wide."]}, "run_times": {"this_property": ["r²SCAN+rVV10 single point, 12 runs (spin-polarised): from 52 s (20 atoms, 20 k-points) to 2.7 min (40 atoms, 10 k-points) on 16 vCPUs (Intel Xeon), summing to 20 min.", "UppASD, classical Heisenberg Monte Carlo temperature scan with the model's ground state (4 spins and 12 couplings per cell, supercells of some thousands of spins): 65 s on 16 vCPUs (AMD EPYC).", "Together these used 5.7 vCPU-hours."]}}